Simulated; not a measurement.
{"formula": "Mg2Pd4Ag3", "space_group": "C2/m", "property": "relaxed structure and formation energy", "method": {"name": "r²SCAN", "program": "dft", "known_error": "On alloys and other crystals with few anions or none in our tests, it missed measured formation enthalpies by 0.05 eV per atom and volumes by 1.5% on average. Its competing phases and elements may have used any of our builds. Put on one zero, their energies agreed within 0.13 meV per atom in nine of ten, but about one magnetic run in fifty ended in another state."}, "notes": ["A learned potential took the relaxation's first steps, and DFT finished it. No distortion of lower symmetry was looked for, except any that an order of spins or orbitals brings, so the crystal may be unstable against one.", "The hull is built from a list of measured and predicted phases of these elements, in the same method. Most of those were relaxed by a learned potential and then loosely by DFT, which in a few left the potential's cell as it was.", "In our tests the cohesive energies of 22 transition metals missed by 0.4 eV per atom on average, and a compound carries its elements' errors in proportion.", "The states at the Fermi level are averaged over about 0.1 eV.", "A label such as Pd1 counts that element's sites, in the structure's order.", "The formation energy is relative to hcp Mg, fcc Pd (ferromagnetic in r²SCAN, unlike the real metal; the moments lower that metal by about 10 meV per Pd atom) and fcc Ag.", "Our list of phases has no other structure of this formula, so none was compared."], "values": {"formation_energy_eV_per_atom": -0.361, "energy_above_hull_meV_per_atom": 34, "cohesive_energy_eV_per_atom": 3.52, "band_gap_eV": 0.0, "states_at_fermi_level_per_eV_per_atom": 0.28, "unenhanced_sommerfeld_coefficient_mJ_per_K2_per_mol_of_atoms": 0.66, "density_g_per_cm3": 9.19, "volume_Å3_per_atom": 16.02, "magnetic_order": "none", "dimensions_of_bonding": 3, "is_polar": false, "nearest_neighbours_Å": {"Mg–Pd": 2.75, "Ag–Ag": 2.76, "Pd–Ag": 2.8}, "neighbours": {"Mg": "7 Pd at 2.75 to 2.82 Å and 5 Ag (2 at 2.85, 1 at 2.89 and 2 at 2.93 Å) [cuboctahedron]", "Pd1": "6 Ag (2 at 2.80, 2 at 2.81 and 2 at 2.87 Å), 3 Mg at 2.82 Å and 3 Pd (1 at 2.86 and 2 at 2.87 Å) [cuboctahedron]", "Pd2": "4 Mg (2 at 2.75, 1 at 2.76 and 1 at 2.81 Å), 4 Ag (2 at 2.80, 1 at 2.81 and 1 at 2.82 Å) and 4 Pd (2 at 2.87 and 2 at 2.91 Å) [cuboctahedron]", "Ag1": "8 Pd (6 at 2.80 and 2 at 2.82 Å) and 4 Mg at 2.85 Å [cuboctahedron]", "Ag2": "3 Ag (1 at 2.76 and 2 at 2.82 Å), 6 Pd (1 at 2.80, 3 at 2.81 and 2 at 2.87 Å) and 3 Mg (1 at 2.89 and 2 at 2.93 Å) [cuboctahedron]"}, "lowest_mixture_of_other_formulas": [{"formula": "Mg2Pd3", "space_group": "C2/m", "share_of_atoms": 0.556, "formation_energy_eV_per_atom": -0.652, "structure_is_by_analogy": true}, {"formula": "PdAg3", "space_group": "P4/mmm", "share_of_atoms": 0.444, "formation_energy_eV_per_atom": -0.075, "structure_is_by_analogy": true}], "energy_above_that_mixture_meV_per_atom": 34}, "structure": {"cell": {"a": 8.716, "b": 4.056, "c": 8.461, "beta": 105.46}, "sites": [["Mg", "4i", 0.3314, 0, 0.7862], ["Pd", "4i", 0.003, 0, 0.332], ["Pd", "4i", 0.3346, 0, 0.113], ["Ag", "2a", 0, 0, 0], ["Ag", "4i", 0.336, 0, 0.4456]], "relaxed_in": "r²SCAN", "before_relaxation": {"source": "a calculated one from the Alexandria database", "space_group": "C2/m", "cell": {"a": 8.794, "b": 4.105, "c": 8.559, "beta": 105.87}, "sites": [["Mg", "4i", 0.3317, 0, 0.7862], ["Pd", "4i", 0.0024, 0, 0.3316], ["Pd", "4i", 0.3347, 0, 0.113], ["Ag", "2a", 0, 0, 0], ["Ag", "4i", 0.3357, 0, 0.4453]]}}, "notes_on_the_results": {"notes": ["No lower state came from starting with parallel spins."]}, "run_times": {"relaxation_and_ground_state": ["The learned potential PET-MAD, first guess at the structure, which DFT may not use (9 atoms): 18 s on 4 vCPUs (AMD EPYC).", "r²SCAN single point, 2 runs (9 atoms): 19 s (72 k-points, spin-polarised) and 19 s (240 k-points, light settings) on 4 vCPUs (Intel Xeon).", "r²SCAN single point, 3 runs (9 atoms): from 10 s (240 k-points, spin-polarised, light settings) to 15 s (576 k-points) on 16 vCPUs (Intel Xeon), summing to 37 s.", "r²SCAN relaxation, 2 runs (9 atoms): 14 s (288 k-points, 6 steps) and 22 s (576 k-points, 5 steps) on 16 vCPUs (Intel Xeon).", "r²SCAN single point with band energies (9 atoms, 300 k-points, bands at 414 k-points): 14 s on 16 vCPUs (Intel Xeon).", "Together these used 27 vCPU-minutes."]}}